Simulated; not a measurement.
{"material": "Li", "space_group": "R-3m (166)", "method": "Plane-wave PAW DFT in our DFT code, on a perfect, fully ordered crystal, which may really be disordered, or stable only at another pressure or temperature. The main method, r²SCAN, relaxed it at 0 K within its space group, and searched its primitive cell for a lower electronic or magnetic state. Its Fermi surface is in r²SCAN, PBEsol, LAK (the meta-GGA of Lebeda, Aschebrock and Kümmel) and HSE06, all from that structure and any moments, with no further search. Spin–orbit coupling is left out unless it's named. The interpolated bands were cut into sheets at a row of energies, for a thermal mean at 295 K, and Chambers's formula was summed over the electrons' semiclassical orbits on them, without magnetic breakdown. Except in any section on phonons, the scattering isn't calculated. Every state is assumed to have either the same mean free path λ or the same relaxation time, whose size then cancels from the weak-field Hall coefficient. In r²SCAN, PBEsol, LAK and HSE06 the sheets are the program's coarser ones, since the run with the usual ones failed. The Hall tensors for assumed scattering in r²SCAN, PBEsol, LAK and HSE06, at 295 K, and any bands' parts of them, come instead from further runs, in which our own code summed the weak-field limit of Chambers's formula over the sheets' triangles, with no orbits. Those sheets were cut at the usual accuracy, though in r²SCAN, LAK and HSE06 without the program's optional refinement.", "definitions": "The Hall tensor R is that of E = (R B) × J, and is negative for electrons. Its mean is a third of its trace. The Hall density is 1/|eR|, from that mean, and counts the carriers only for a single round pocket. ρλ is the resistivity times an equal path, and its mean is that of the mean conductivity. The Hall mobility is the size of the mean R over the mean resistivity, so in an anisotropic metal it mixes directions. It's left out where the anisotropy is extreme, or puts it above the mobility for every choice of axes. The ballistic conductance is per area of the named plane. x lies along a, y in the plane of a and b, and z at right angles to both.", "tests": "Our tests, as shares of a Hall tensor's largest component (or of 0.5e-10 m³/C, if that is more), for assumed scattering: in the main method, finer meshes and sheets moved about 4,000 metals' tensors at 0 K by a median 0.3%, about one in 100 by over 10%, and the worst by 56%. Our own sum over the triangles stands in for the orbits where the usual sheets failed, where ρλ differs over tenfold between directions, or where the tensors at 0 and 295 K lie very far apart. In PBEsol, VASP with BoltzTraP2 repeated 131 cells of up to 8 atoms within a median 2.5% for equal paths and 5% for equal times, though a tenth were over about 20% off, and the worst 73%. The finer settings moved the mean transverse magnetoresistance at 100 T nm by a median 0.3% of itself and up to 20%, where it's over 0.001%. HSE06's k-mesh is twice as coarse as the others', and neither it nor the phonons' meshes were tested.", "lab_check": "Our Hall coefficients missed their lab check, which was fixed beforehand for equal paths. In 16 nonmagnetic elements at room temperature, the main method's differed from the measured ones by a median 59%, and had the wrong sign in 5 of the 14 that aren't near zero. For equal times they differed by 41%, with one of those signs wrong and another value near zero, and with the phonons' own scattering by 24% (in 15), with none wrong. Most of the measurements were taken at second hand, and one doubtful one was left out.", "series": ["Elemental metals: Hall coefficients"], "with_the_phonons'_scattering": {"method": "The linearised Boltzmann equation was solved at 295 K, at each functional's own 0 K lattice and without spin–orbit coupling, with harmonic phonons and their couplings from density-functional perturbation theory. It leaves out thermal expansion, anharmonicity, defects and all other scattering. The mean free path is ρλ over the resistivity, averaged over three axes.", "by_method": {"r²SCAN": {"Hall_coefficient_1e-10_m3_C": {"field along a": -1.34, "field along c": -1.17, "mean": -1.28}, "resistivity_uohm_cm": {"along a": 9.32, "along c": 8.79, "mean": 9.14}, "mean_free_path_nm": 10.7, "Hall_mobility_cm2_V_s": 14.0, "cell_lengths_A": [3.098, 3.098, 22.768]}, "PBEsol": {"Hall_coefficient_1e-10_m3_C": {"field along a": -1.29, "field along c": -1.09, "mean": -1.22}, "resistivity_uohm_cm": {"along a": 10.2, "along c": 9.72, "mean": 10.1}, "mean_free_path_nm": 9.55, "Hall_mobility_cm2_V_s": 12.0, "cell_lengths_A": [3.057, 3.057, 22.479]}, "RPBE": {"Hall_coefficient_1e-10_m3_C": {"field along a": -1.35, "field along c": -1.17, "mean": -1.29}, "resistivity_uohm_cm": {"along a": 9.65, "along c": 9.14, "mean": 9.47}, "mean_free_path_nm": 10.4, "Hall_mobility_cm2_V_s": 14.0, "cell_lengths_A": [3.099, 3.099, 22.781]}}, "the_resistivity's_lab_check": "This method passed its lab check on elemental metals. At room temperature the main method differed from the measured phonon-limited resistivities of 7 nonmagnetic cubic metals by 8% on average (6 too low), and gave no value for one hexagonal one. In the one magnet, whose scattering by spins it leaves out, it was 55% too low. It differed from less certain values for Ru by 13% on average (all too low)."}, "Hall_coefficient_at_295_K_for_assumed_scattering_1e-10_m3_C": {"r²SCAN": {"equal_mean_free_paths": {"field along a": -1.13, "field along c": -0.841, "mean": -1.04}, "equal_relaxation_times": {"field along a": -1.3, "field along c": -1.18, "mean": -1.26}}, "PBEsol": {"equal_mean_free_paths": {"field along a": -1.1, "field along c": -0.802, "mean": -0.999}, "equal_relaxation_times": {"field along a": -1.3, "field along c": -1.17, "mean": -1.25}}, "LAK": {"equal_mean_free_paths": {"field along a": -1.05, "field along c": -0.691, "mean": -0.932}, "equal_relaxation_times": {"field along a": -1.3, "field along c": -1.16, "mean": -1.25}}, "HSE06": {"equal_mean_free_paths": {"field along a": -1.13, "field along c": -0.77, "mean": -1.01}, "equal_relaxation_times": {"field along a": -1.3, "field along c": -1.18, "mean": -1.26}}}, "its_mean_for_equal_paths": {"sign": "All 4 methods with a value have it negative, though they share that assumption.", "range_across_methods_1e-10_m3_C": 0.108, "as_percent_of_their_mean_size": 11.0}, "from_that_mean": {"r²SCAN": {"sign": "as of electrons", "Hall_density_1e22_per_cm3": 6.02, "Hall_density_per_atom": 1.27, "Hall_mobility_for_each_nm_of_path_cm2_V_s": 1.06}, "PBEsol": {"sign": "as of electrons", "Hall_density_1e22_per_cm3": 6.25, "Hall_density_per_atom": 1.31, "Hall_mobility_for_each_nm_of_path_cm2_V_s": 1.01}, "LAK": {"sign": "as of electrons", "Hall_density_1e22_per_cm3": 6.7, "Hall_density_per_atom": 1.41, "Hall_mobility_for_each_nm_of_path_cm2_V_s": 0.942}, "HSE06": {"sign": "as of electrons", "Hall_density_1e22_per_cm3": 6.19, "Hall_density_per_atom": 1.3, "Hall_mobility_for_each_nm_of_path_cm2_V_s": 1.02}}, "by_band_in_r²SCAN_for_equal_paths": {"about": "The bands near the Fermi level, upwards in energy, but for those with next to no part. Two that a screw axis sticks together on a face of the zone count as one.", "bands": [{"percent_of_the_conductivity": 36.4, "part_of_the_mean_Hall_coefficient_1e-10_m3_C": 0.032}, {"percent_of_the_conductivity": 38.0, "part_of_the_mean_Hall_coefficient_1e-10_m3_C": -0.374}, {"percent_of_the_conductivity": 25.6, "part_of_the_mean_Hall_coefficient_1e-10_m3_C": -0.694}]}, "magnetoresistance": {"about": "The rise of the resistivity in a field, in % and to no finer than 0.001, for equal paths. It depends only on the field times the path. A mean is over fields and currents along x, y and z. These values have no lab check.", "transverse_mean": {"r²SCAN": {"100 T nm": 0.91, "1000 T nm": 14.0}, "PBEsol": {"100 T nm": 0.92, "1000 T nm": 14.0}, "LAK": {"100 T nm": 0.93, "1000 T nm": 15.0}, "HSE06": {"100 T nm": 0.9, "1000 T nm": 14.0}}, "longitudinal_mean": {"r²SCAN": {"100 T nm": 0.056, "1000 T nm": 1.2}, "PBEsol": {"100 T nm": 0.059, "1000 T nm": 1.3}, "LAK": {"100 T nm": 0.065, "1000 T nm": 1.6}, "HSE06": {"100 T nm": 0.058, "1000 T nm": 1.3}}, "in_r²SCAN_at_100_T_nm": {"field along x": {"current along x": 0.07, "current along y": 0.11, "current along z": 2.4}, "field along y": {"current along x": 0.11, "current along y": 0.062, "current along z": 2.4}, "field along z": {"current along x": 0.19, "current along y": 0.18, "current along z": 0.036}}}, "Fermi_surface": {"r²SCAN": {"rho_lambda_1e-16_ohm_m2": {"along a": 9.86, "along c": 9.72, "mean": 9.81}, "mean_speed_1e5_m_s": 9.13, "ballistic_conductance_1e15_S_m2": {"(0001)": 0.783, "(10-10)": 0.76, "(11-20)": 0.783, "(10-11)": 0.76}}, "PBEsol": {"rho_lambda_1e-16_ohm_m2": {"along a": 9.89, "along c": 9.75, "mean": 9.84}, "mean_speed_1e5_m_s": 8.3, "ballistic_conductance_1e15_S_m2": {"(0001)": 0.782, "(10-10)": 0.757, "(11-20)": 0.781, "(10-11)": 0.757}}, "LAK": {"rho_lambda_1e-16_ohm_m2": {"along a": 9.98, "along c": 9.73, "mean": 9.89}, "mean_speed_1e5_m_s": 9.46, "ballistic_conductance_1e15_S_m2": {"(0001)": 0.784, "(10-10)": 0.752, "(11-20)": 0.777, "(10-11)": 0.752}}, "HSE06": {"rho_lambda_1e-16_ohm_m2": {"along a": 9.94, "along c": 9.65, "mean": 9.84}, "mean_speed_1e5_m_s": 9.89, "ballistic_conductance_1e15_S_m2": {"(0001)": 0.786, "(10-10)": 0.755, "(11-20)": 0.778, "(10-11)": 0.755}}}, "at_0_K": {"Hall_coefficient_1e-10_m3_C": {"r²SCAN": {"equal_mean_free_paths": {"field along a": -1.15, "field along c": -0.777, "mean": -1.03}, "equal_relaxation_times": {"field along a": -1.31, "field along c": -1.19, "mean": -1.27}}}, "largest_change_of_a_component_with_finer_meshes_and_sheets_in_r²SCAN": {"equal_mean_free_paths": {"1e-10_m3_C": 0.004, "percent_of_the_largest_component": 0.4}, "equal_relaxation_times": {"1e-10_m3_C": 0.003, "percent_of_the_largest_component": 0.2}}}, "copper_calculated_likewise": {"Hall_coefficient_at_295_K_1e-10_m3_C": {"with_the_phonons'_scattering": {"r²SCAN": -0.399, "PBEsol": -0.389, "RPBE": -0.477}, "equal_mean_free_paths": {"r²SCAN": -0.357, "PBEsol": -0.358, "LAK": -0.35, "HSE06": -0.375}, "equal_relaxation_times": {"r²SCAN": -0.452, "PBEsol": -0.453, "LAK": -0.444, "HSE06": -0.472}}, "transverse_magnetoresistance_at_100_T_nm_percent": {"r²SCAN": 0.027, "PBEsol": 0.027, "LAK": 0.027, "HSE06": 0.028}}, "structure_in_r²SCAN": {"conventional_cell": {"lengths_A": [3.098, 3.098, 22.7677], "angles_deg": [90.0, 90.0, 120.0]}, "primitive_vectors_A": [[1.549, 0.8943, 7.5892], [-1.549, 0.8943, 7.5892], [0.0, -1.7886, 7.5892]], "fractional_sites": [["Li", 0.0, 0.0, 0.0], ["Li", 0.2222, 0.2222, 0.2222], ["Li", 0.7778, 0.7778, 0.7778]]}, "run_times": ["r²SCAN relaxation of the crystal, with a search for lower electronic states, in our DFT code (3 atoms): 90 s on 32 vCPUs (Intel Xeon).", "r²SCAN Fermi sheets at 295 K, with their orbits in a magnetic field, in our DFT code, in which at least one calculation stopped for want of memory: 24 s on 16 vCPUs (Intel Xeon).", "r²SCAN Fermi sheets at 295 K, with their orbits in a magnetic field, in our DFT code (3 atoms): 96 s on 16 vCPUs (AMD EPYC 9755).", "r²SCAN Fermi sheets at 0 K, with their orbits in a magnetic field, in our DFT code, 2 runs (3 atoms): 18 to 41 s each on 16 vCPUs (AMD EPYC, AMD EPYC 9R45).", "PBEsol Fermi sheets at 295 K, with their orbits in a magnetic field, in our DFT code, in which at least one calculation stopped for want of memory: 36 s on 16 vCPUs (Intel Xeon).", "PBEsol Fermi sheets at 295 K, with their orbits in a magnetic field, in our DFT code (3 atoms): 39 s on 16 vCPUs (AMD EPYC).", "LAK Fermi sheets at 295 K, with their orbits in a magnetic field, in our DFT code, in which at least one calculation stopped for want of memory: 40 s on 16 vCPUs (AMD EPYC 9755).", "LAK Fermi sheets at 295 K, with their orbits in a magnetic field, in our DFT code (3 atoms): 66 s on 16 vCPUs (Intel Xeon).", "HSE06 Fermi sheets at 295 K, with their orbits in a magnetic field, in our DFT code, in which at least one calculation stopped for want of memory: 31 s on 16 vCPUs (AMD EPYC).", "HSE06 Fermi sheets at 295 K, with their orbits in a magnetic field, in our DFT code (3 atoms): 48 s on 16 vCPUs (AMD EPYC 9755).", "r²SCAN phonons and their Hall coefficient, in our DFT code (3 atoms): 775 s on 32 vCPUs (AMD EPYC 9755).", "PBEsol relaxation of the crystal, with a search for lower electronic states, in our DFT code (3 atoms): 34 s on 32 vCPUs (AMD EPYC).", "PBEsol phonons and their Hall coefficient, in our DFT code (3 atoms): 339 s on 32 vCPUs (AMD EPYC 9755).", "RPBE relaxation of the crystal, with a search for lower electronic states, in our DFT code (3 atoms): 40 s on 32 vCPUs (Intel Xeon).", "RPBE phonons and their Hall coefficient, in our DFT code (3 atoms): 251 s on 32 vCPUs (Intel Xeon).", "r²SCAN Fermi sheets at 295 K, for the sum over their triangles, in our DFT code (3 atoms): 31 s on 16 vCPUs (Intel Xeon).", "PBEsol Fermi sheets at 295 K, for the sum over their triangles, in our DFT code, 2 runs (3 atoms): 14 to 91 s each on 16 vCPUs (AMD EPYC).", "LAK Fermi sheets at 295 K, for the sum over their triangles, in our DFT code (3 atoms): 62 s on 16 vCPUs (AMD EPYC).", "HSE06 Fermi sheets at 295 K, for the sum over their triangles, in our DFT code (3 atoms): 36 s on 16 vCPUs (Intel Xeon)."]}